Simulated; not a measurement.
{"formula": "Li2VBr2Cl2", "space_group": "Cmmm", "property": "relaxed structure and formation energy", "method": {"name": "r²SCAN+U (U = 1 eV on V)", "program": "dft", "known_error": "On oxides and halides with a U in our tests, it missed measured formation enthalpies by 0.03 eV per atom and volumes by 1% on average. Its competing phases and elements may have used any of our builds. Put on one zero, their energies agreed within 0.13 meV per atom in nine of ten, but about one magnetic run in fifty ended in another state."}, "notes": ["A learned potential took the relaxation's first steps, and DFT finished it. No distortion of lower symmetry was looked for, except any that an order of spins or orbitals brings, so the crystal may be unstable against one.", "The hull is built from a list of measured and predicted phases of these elements, in the same method. Most of those were relaxed by a learned potential and then loosely by DFT, which in a few left the potential's cell as it was.", "The energies of the metals with a U, and of O₂, F₂ and Cl₂, each have a shift that is fitted to measured formation enthalpies.", "The formation energy is relative to bcc Li, V's fitted energy, solid Br₂ and Cl₂'s fitted energy.", "Our list of phases has no other structure of this formula, so none was compared.", "Its gap is called direct or indirect in the zone of the magnetic cell, which is twice as large as the crystal's primitive cell and folds its bands.", "In our tests on five chlorides and bromides, the gap in r²SCAN with a U was up to 1.5 eV too narrow.", "r²SCAN+U can choose the wrong magnetic order, or give one to a crystal that really has none."], "values": {"formation_energy_eV_per_atom": -1.686, "energy_above_hull_meV_per_atom": 10, "band_gap_eV": 3.3, "gap_is_direct": true, "least_direct_gap_eV": 3.3, "density_g_per_cm3": 3.3, "volume_Å3_per_atom": 21.27, "magnetic_order": "antiferromagnetic", "kind_of_order_is_decided_in_this_method": true, "net_moment_μB_per_formula_unit": 0.0, "dimensions_of_bonding": 3, "is_polar": false, "nearest_neighbours_Å": {"V–Cl": 2.51, "Li–Cl": 2.63, "V–Br": 2.63}, "neighbours": {"Li": "4 Cl at 2.63 Å and 2 Br at 2.72 Å [LiCl₄Br₂ octahedron, angles 86 to 94°]", "V": "2 Cl at 2.51 Å and 4 Br at 2.63 Å [VCl₂Br₄ octahedron]", "Br": "2 V at 2.63 Å and 2 Li at 2.72 Å", "Cl": "1 V at 2.51 Å and 4 Li at 2.63 Å"}, "shortest_distances_of_other_pairs_Å": {"Li–Li": 3.7, "V–V": 3.7, "Li–V": 3.77}, "lowest_mixture_of_other_formulas": [{"formula": "LiCl", "space_group": "Fm-3m", "share_of_atoms": 0.571, "formation_energy_eV_per_atom": -2.059, "structure_is_from": "the Materials Project"}, {"formula": "VBr2", "space_group": "P-3m1", "share_of_atoms": 0.429, "formation_energy_eV_per_atom": -1.213, "structure_is_from": "the Materials Project"}], "energy_above_that_mixture_meV_per_atom": 10}, "structure": {"cell": {"a": 7.399, "b": 10.869, "c": 3.703}, "sites": [["Li", "4e", 0.25, 0.25, 0], ["V", "2c", 0.5, 0, 0.5], ["Br", "4g", 0.2468, 0, 0], ["Cl", "4j", 0, 0.2688, 0.5]], "relaxed_in": "r²SCAN+U (U = 1 eV on V)", "before_relaxation": {"source": "a calculated one, made by putting other elements into a structure from the Materials Project or the Crystallography Open Database and relaxing it with the learned potential PET-OMat", "space_group": "C2/m", "cell": {"a": 7.4, "b": 11.023, "c": 3.754, "beta": 92.61}, "sites": [["Li", "4e", 0.25, 0.25, 0], ["V", "2c", 0, 0, 0.5], ["Br", "4i", 0.2488, 0, 0.0211], ["Cl", "4h", 0, 0.2273, 0.5]]}}, "notes_on_the_results": {"notes": ["The crystal's relaxation began in space group C2/m with 7 atoms in the primitive cell, and ended within 0.03 Å of the higher symmetry of space group Cmmm.", "Through its 2 Br and 4 Cl, Li shares edges with 4 Li and 4 V, and corners with 6 Li (Li–Cl/Br–Li 171 to 179°). Through its 4 Br and 2 Cl, V shares edges with 8 Li and 2 V.", "Occupations of the d shells' natural orbitals, out of 1 for each spin, with U = 1 eV on V: V, majority 0.99 × 3, 0.18, 0.16 and minority 0.14, 0.13, 0.03 × 3."]}, "run_times": {"relaxation_and_ground_state": ["r²SCAN+U single point, 14 runs: from 6 s (7 atoms, 54 k-points, light settings) to 20 s (7 atoms, 256 k-points, spin-polarised) on 4 vCPUs (Intel Xeon), summing to 2.3 min.", "r²SCAN+U single point (28 atoms, 16 k-points, spin-polarised, light settings): 7 s on 16 vCPUs (Intel Xeon).", "r²SCAN+U relaxation, 4 runs (spin-polarised): from 11 s (7 atoms, 72 k-points, 7 steps) to 23 s (14 atoms, 128 k-points, 2 steps) on 16 vCPUs (Intel Xeon), summing to 60 s.", "r²SCAN+U single point with band energies, 3 runs (14 atoms, 128 k-points, spin-polarised): from 23 s (bands at 45 k-points) to 29 s (bands at 156 k-points) on 16 vCPUs (Intel Xeon), summing to 79 s.", "Together these used 48 vCPU-minutes."]}}